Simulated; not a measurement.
{"formula": "Y4CoSb", "space_group": "P2_1/m", "property": "a calculation that gave no result", "of": {"calculation": "a Mössbauer calculation", "settings": {"element": "Sb"}}, "method": {"name": "a Mössbauer calculation, for the crystal as relaxed in r²SCAN", "program": "dft"}, "notes": ["The remaining notes are on the crystal's structure and ground state.", "r²SCAN puts the magnetic metals Cr, Fe and Co too low in energy beside many of their compounds, so one that has been made can seem unstable, most of all where that element is among its competing phases.", "r²SCAN can give a metal moments that are too large, or that the real one lacks, and can choose the wrong order."], "structure": {"cell": {"a": 6.062, "b": 6.534, "c": 8.673, "beta": 110.42}, "sites": [["Y", "2e", 0.0557, 0.25, 0.4009], ["Y", "2e", 0.098, 0.25, 0.8874], ["Y", "4f", 0.4984, 0.5012, 0.2988], ["Co", "2e", 0.768, 0.25, 0.5734], ["Sb", "2e", 0.6978, 0.25, 0.0427]], "relaxed_in": "r²SCAN", "starting_structure": "a calculated one from the Alexandria database"}, "ground_state": {"method": "r²SCAN", "program": "dft", "energy_above_hull_meV_per_atom": 78, "magnetic_order": "antiferromagnetic"}, "notes_on_the_results": {"notes": ["The electrons settled in another state when they were calculated again."]}, "run_times": {"this_calculation": ["r²SCAN single point with electric field gradients, 5 runs (24 atoms, spin-polarised): from 5.2 min (150 k-points) to 8.9 min (288 k-points) on 16 vCPUs (Intel Xeon), summing to 32 min."]}}